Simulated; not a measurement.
{"formula": "La2Rh5B4", "space_group": "Fmmm", "property": "relaxed structure and formation energy", "method": {"name": "r²SCAN", "program": "dft", "known_error": "On alloys and other crystals with few anions or none in our tests, it missed measured formation enthalpies by 0.05 eV per atom and volumes by 1.5% on average."}, "notes": ["A learned potential took the relaxation's first steps, and DFT finished it. No distortion of lower symmetry was looked for, except any that an order of spins or orbitals brings, so the crystal may be unstable against one.", "The hull is built from a list of measured and predicted phases of these elements, in the same method. Most of those were relaxed by a learned potential and then loosely by DFT, which in a few left the potential's cell as it was.", "In our tests the cohesive energies of 22 transition metals missed by 0.4 eV per atom on average, and a compound carries its elements' errors in proportion.", "The states at the Fermi level are averaged over about 0.1 eV.", "A label such as Rh1 counts that element's sites, in the structure's order.", "The formation energy is relative to double hcp La, fcc Rh and α-rhombohedral B.", "Our list of phases has no other structure of this formula, so none was compared."], "structure": {"cell": {"a": 5.52, "b": 10.048, "c": 11.31}, "sites": [["La", "8i", 0, 0, 0.3571], ["Rh", "4a", 0, 0, 0], ["Rh", "8e", 0.25, 0.25, 0], ["Rh", "8f", 0.25, 0.25, 0.25], ["B", "16m", 0, 0.1626, 0.1293]], "relaxed_in": "r²SCAN", "before_relaxation": {"source": "a measured one from the Crystallography Open Database", "space_group": "Fmmm", "cell": {"a": 5.515, "b": 9.964, "c": 11.343}, "sites": [["La", "8i", 0, 0, 0.3573], ["Rh", "4a", 0, 0, 0], ["Rh", "8e", 0.25, 0.25, 0], ["Rh", "8f", 0.25, 0.25, 0.25], ["B", "16m", 0, 0.1617, 0.1295]]}}, "values": {"formation_energy_eV_per_atom": -0.762, "energy_above_hull_meV_per_atom": 0, "cohesive_energy_eV_per_atom": 6.2, "band_gap_eV": 0.0, "states_at_fermi_level_per_eV_per_atom": 0.34, "unenhanced_sommerfeld_coefficient_mJ_per_K2_per_mol_of_atoms": 0.8, "density_g_per_cm3": 8.85, "volume_Å3_per_atom": 14.26, "magnetic_order": "none", "dimensions_of_bonding": 3, "is_polar": false, "nearest_neighbours_Å": {"Rh–B": 2.13, "La–B": 3.05}, "neighbours": {"La": "8 B (2 at 3.05, 4 at 3.21 and 2 at 3.39 Å), 10 Rh (4 at 3.11, 2 at 3.20 and 4 at 3.29 Å) and 3 La (1 at 3.23 and 2 at 3.67 Å)", "Rh1": "4 B at 2.19 Å, 4 Rh at 2.87 Å and 4 La at 3.20 Å", "Rh2": "4 B at 2.19 Å, 6 Rh (2 at 2.76, 2 at 2.83 and 2 at 2.87 Å) and 4 La at 3.29 Å", "Rh3": "4 B at 2.13 Å, 4 Rh (2 at 2.76 and 2 at 2.83 Å) and 4 La at 3.11 Å", "B": "5 Rh (2 at 2.13 and 3 at 2.19 Å) and 3 La (1 at 3.05 and 2 at 3.21 Å)"}, "lowest_mixture_of_other_formulas": [{"formula": "LaRh2B2", "space_group": "Fddd", "share_of_atoms": 0.649, "formation_energy_eV_per_atom": -0.759, "structure_is_from": "OQMD"}, {"formula": "La2Rh9B6", "space_group": "P6/mmm", "share_of_atoms": 0.221, "formation_energy_eV_per_atom": -0.709, "structure_is_from": "the Materials Project"}, {"formula": "LaRh3B", "space_group": "Pm-3m", "share_of_atoms": 0.13, "formation_energy_eV_per_atom": -0.733, "structure_is_from": "the Materials Project"}], "energy_above_that_mixture_meV_per_atom": -18}, "measured": ["Measured at an unlisted temperature: a = 5.515 Å, b = 9.964 Å and c = 11.343 Å (Jung, Journal of the Less Common Metals, 1990; COD 1511759). The relaxed volume is 0.6% larger. In the measured cell, the relaxed fractional coordinates put every atom within 0.01 Å of its measured place.", "Measured: volume 14.17 Å³/atom (diffraction)."], "notes_on_the_results": {"notes": ["The relaxed crystal is itself among the listed phases, one from the Materials Project, and the Materials Project or the COD lists a sample in its space group.", "No lower state came from starting with parallel or opposed spins."]}, "run_times": {"relaxation_and_ground_state": ["r²SCAN single point, 7 runs (11 atoms): from 7 s (240 k-points, light settings) to 34 s (240 k-points, spin-polarised, light settings) on 4 vCPUs (AMD EPYC), summing to 2.1 min.", "r²SCAN single point, 4 runs (22 atoms, spin-polarised, light settings): from 11 s (120 k-points) to 69 s (128 k-points) on 16 vCPUs (AMD EPYC), summing to 2.1 min.", "r²SCAN relaxation (11 atoms, 256 k-points, 4 steps): 22 s on 16 vCPUs (Intel Xeon).", "r²SCAN single point with band energies (11 atoms, 7×7×7 k-mesh, bands at 258 k-points): 10 s on 16 vCPUs (AMD EPYC).", "Together these used 50 vCPU-minutes."]}}